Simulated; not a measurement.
{"formula": "CoN2Se2", "space_group": "C2/m", "property": "relaxed structure and formation energy", "method": {"name": "r²SCAN+rVV10", "program": "dft", "known_error": "On layered crystals in our tests, it missed measured formation enthalpies by 0.08 eV per atom and volumes by 1.9% on average. Its competing phases and elements may have used any of our builds. Put on one zero, their energies agreed within 0.13 meV per atom in nine of ten, but about one magnetic run in fifty ended in another state."}, "notes": ["A learned potential took the relaxation's first steps, and DFT finished it. No distortion of lower symmetry was looked for, except any that an order of spins or orbitals brings, so the crystal may be unstable against one.", "The hull is built from a list of measured and predicted phases of these elements, in the same method. Most of those were relaxed by a learned potential and then loosely by DFT, which in a few left the potential's cell as it was.", "In our tests the cohesive energies of 22 transition metals missed by 0.4 eV per atom on average, and a compound carries its elements' errors in proportion.", "The states at the Fermi level are averaged over about 0.1 eV.", "Our list of phases has no other structure of this formula, so none was compared."], "caution": "Some of these results are doubtful; see the notes after them.", "structure": {"cell": {"a": 5.767, "b": 3.32, "c": 9.955, "beta": 93.82}, "sites": [["Co", "2a", 0, 0, 0], ["N", "4i", 0.0298, 0, 0.4489], ["Se", "4i", 0.3171, 0, 0.862]], "relaxed_in": "r²SCAN+rVV10", "before_relaxation": {"source": "a calculated one from the Alexandria database", "space_group": "C2/m", "cell": {"a": 5.893, "b": 3.401, "c": 11.505, "beta": 91.4}, "sites": [["Co", "2a", 0, 0, 0], ["N", "4i", 0.0004, 0, 0.4516], ["Se", "4i", 0.3277, 0, 0.8835]]}}, "values": {"formation_energy_eV_per_atom": -0.148, "energy_above_hull_meV_per_atom": 89, "cohesive_energy_eV_per_atom": 4.14, "band_gap_eV": 0.0, "states_at_fermi_level_per_eV_per_atom": 0.4, "unenhanced_sommerfeld_coefficient_mJ_per_K2_per_mol_of_atoms": 0.95, "density_g_per_cm3": 4.28, "volume_Å3_per_atom": 19.02, "magnetic_order": "none", "dimensions_of_bonding": 2, "is_polar": false, "nearest_neighbours_Å": {"N–N": 1.09, "Co–Se": 2.36}, "neighbours": {"Co": "6 Se at 2.36 Å [CoSe₆ octahedron]", "N": "1 N at 1.09 Å", "Se": "3 Co at 2.36 Å"}, "shortest_distances_of_other_pairs_Å": {"Co–Co": 3.32}, "lowest_mixture_of_other_formulas": [{"formula": "CoSe2", "space_group": "Pnnm", "share_of_atoms": 0.6, "formation_energy_eV_per_atom": -0.363, "structure_is_from": "the Materials Project"}, {"formula": "N2", "space_group": "P4_2/mnm", "share_of_atoms": 0.4, "formation_energy_eV_per_atom": -0.047, "structure_is_from": "the Materials Project"}], "energy_above_that_mixture_meV_per_atom": 89}, "notes_on_the_results": {"notes": ["In a separate calculation of its elastic constants at 0 K, a strain lowered the structure's energy, so it came out mechanically unstable. These values are for it undistorted.", "Through its 6 Se, Co shares edges with 6 Co. That count leaves out N.", "The strongest bonds, judged by their lengths, form layers and separate N₂ groups, and the shortest contact between those is N–N at 3.15 Å. That joins two of one kind of part, and not parts of different kinds.", "The formation energy is relative to ferromagnetic fcc Co (lower in r²SCAN+rVV10 than its usual form), N₂ molecules and trigonal Se.", "No lower state came from starting with parallel or opposed spins."]}, "run_times": {"relaxation_and_ground_state": ["The learned potential PET-OMat, first guess at the structure, which DFT may not use (5 atoms): 11 s on 4 vCPUs (AMD EPYC).", "r²SCAN+rVV10 single point, 2 runs (5 atoms): 10 s (480 k-points, light settings) and 13 s (80 k-points, spin-polarised) on 4 vCPUs (AMD EPYC).", "r²SCAN+rVV10 single point, 12 runs (spin-polarised, light settings): from 9 s to 17 s (both of those: 10 atoms, 240 k-points) on 16 vCPUs (AMD EPYC), summing to 2.2 min.", "r²SCAN+rVV10 relaxation, 6 runs: from 8 s (5 atoms, 484 k-points, 2 steps) to 74 s (10 atoms, 162 k-points, spin-polarised, 16 steps) on 16 vCPUs (AMD EPYC), summing to 2.9 min.", "r²SCAN+rVV10 single point with band energies (5 atoms, 480 k-points, bands at 642 k-points): 10 s on 16 vCPUs (AMD EPYC).", "Together these used 86 vCPU-minutes."]}}